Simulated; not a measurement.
{"formula": "Mg4Au5Bi", "space_group": "P4/mmm", "property": "orbital make-up of the electronic states", "method": {"name": "r²SCAN, with Löwdin's projections of the states", "program": "our DFT code", "known_error": "In our tests on 61 crystals, our DFT code and VASP agreed within 0.05 eV on a centre and 1 point on a share nine times in ten, but another choice of orbitals often changes a share by 10 to 60% of itself, and typically moves a centre by 0.1 eV, or by 0.3 for an early metal's d and 0.7 for a metal's p."}, "notes": ["Our DFT code projects the states on free atoms' orbitals, made orthogonal by Löwdin's method, and our own script averages over energy, so counts and shares are approximate.", "A shell's centre is the mean energy of the middle 80% of its filled states, over all its element's atoms, and its marks are the means around their 10% and 90% points. Its count includes its share of the bonds, so a formally empty shell has one too.", "Energies are from the Fermi level, and states are counted down to −12 eV, or −17 for Bi 6s and Bi 6p. A shell may have gaps between its marks, so its centre is a mean and needn't be a level. Weight in a distant band can pull a mark far out, and the centre too.", "Densities of states are of both spins, and are converged to about 5%, except beside narrow peaks and in dips. Those at the Fermi level are averaged over about 0.1 eV, so beside a steep edge they take in its tail.", "These states are calculated without spin–orbit coupling, which would split Au 5d and Bi 6p."], "caution": "Some of these results are doubtful; see the notes after them.", "structure": {"cell": {"a": 3.3, "c": 17.329}, "sites": [["Mg", "2g", 0, 0, 0.0941], ["Mg", "2g", 0, 0, 0.282], ["Au", "1c", 0.5, 0.5, 0], ["Au", "2h", 0.5, 0.5, 0.1882], ["Au", "2h", 0.5, 0.5, 0.3686], ["Bi", "1b", 0, 0, 0.5]], "relaxed_in": "r²SCAN", "starting_structure": "a calculated one from the Alexandria database"}, "values": {"filled_shells": {"Au 5d": {"electrons_per_atom": 9.8, "centre_eV": -4.94, "lower_mark_eV": -6.0, "upper_mark_eV": -3.8}, "Bi 6s": {"electrons_per_atom": 1.9, "centre_eV": -10.99, "lower_mark_eV": -13.0, "upper_mark_eV": -4.5}, "Bi 6p": {"electrons_per_atom": 3.3, "centre_eV": -3.37, "lower_mark_eV": -7.4, "upper_mark_eV": -0.6}}, "states_at_the_fermi_level_per_eV_per_atom": 0.29, "mean_states_per_eV_per_atom_in_ranges_from_the_fermi_level": {"−1.5 to 0 eV": 0.29, "−0.3 to 0 eV": 0.29, "0 to 0.3 eV": 0.3, "0 to 1.5 eV": 0.28}, "shares_at_the_fermi_level_percent": {"Bi 6p": 15, "Au 5d": 8, "Bi 6s": 1, "the rest": 76}, "states_at_the_fermi_level_per_eV_per_atom_of_its_element": {"Au 5d": 0.046, "Bi 6s": 0.031, "Bi 6p": 0.43}}, "ground_state": {"method": "r²SCAN", "program": "our DFT code", "energy_above_hull_meV_per_atom": 49, "magnetic_order": "none"}, "notes_on_the_results": {"notes": ["Within 1.5 eV of the Fermi level the density of states, per eV and atom and averaged over about 0.1 eV, is highest (0.33) at +0.35 eV. Within 1.5 eV of the Fermi level it is lowest (0.22) at +1.20 eV.", "The rest of the states lies in shells that aren't named, such as most elements' outer s, or in no orbital, as between the atoms. At the Fermi level it is so large that the named shells are a poor description. Most metals' empty p shells aren't projected on, so their neighbours' counts and shares take in part of that weight."]}, "run_times": {"this_property": ["Our DFT code, r²SCAN single point with density of states (10 atoms, 363 k-points, 1,600-point k-mesh for the density of states): 15 s on 16 vCPUs (AMD EPYC)."]}}